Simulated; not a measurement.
{"formula": "V5Ru2Rh", "space_group": "I4/mmm", "property": "magnetocrystalline anisotropy and orbital moments", "method": {"name": "r²SCAN with spin–orbit coupling, in the projected form, by second variation, summed by tetrahedra, without the spins' canting", "program": "dft", "known_error": "On 20 ferromagnetic metals in our tests, given their measured structures and orders, it had the measured easy direction for 16 and the anisotropy constant within a factor of two for 10, but another order can reverse its sign. r²SCAN has no unique form for spins that can tilt. On 60 random magnets with small cells, in the DFT code but with smearing, older PAW data and coarser k-meshes, the spin–orbit part in its multicollinear form, which we trust less, differed from the projected form's by a median of 21%, and had the other sign for 6."}, "notes": ["In the calculated order, spins are opposed in all of the V1–V2 pairs at 2.59 Å and in none of the V2–V2 pairs at 3.00 Å. An element's sites are numbered as they come in the structure. The real crystal's pattern can be another.", "The anisotropy is for 0 K, and includes the dipolar energy. We haven't tested the orbital moments against measurements.", "The remaining notes are on the crystal's structure and ground state.", "r²SCAN can give a metal moments that are too large, or that the real one lacks, and can choose the wrong order."], "caution": "Some of these results are doubtful; see the notes after them.", "structure": {"cell": {"a": 5.981, "c": 6.009}, "sites": [["V", "2a", 0, 0, 0], ["V", "8f", 0.25, 0.25, 0.25], ["Ru", "4c", 0, 0.5, 0], ["Rh", "2b", 0, 0, 0.5]], "relaxed_in": "r²SCAN", "starting_structure": "a calculated one from the Alexandria database"}, "values": {"anisotropy_constant_MJ_per_m3": -0.054, "anisotropy_energy_meV_per_magnetic_atom": -0.0072, "easy_plane_at_right_angles_to": "c", "direction_is_clear_of_the_k_point_error": true, "field_that_turns_it_out_of_the_plane_T": 0.64, "spin_magnetisation_T": 0.21, "orbital_moments_μB": {"spins along c": {"V1": -0.009, "V2": -0.01, "Ru": 0.014, "Rh": 0.004}, "spins along a": {"V1": -0.01, "V2": -0.008, "Ru": 0.014, "Rh": 0.006}}}, "ground_state": {"method": "r²SCAN", "program": "dft", "energy_above_hull_meV_per_atom": 50, "magnetic_order": "ferrimagnetic"}, "notes_on_the_results": {"notes": ["Spin–orbit coupling is added to the collinear state by second variation. In r²SCAN the spin moments within atomic spheres are V1 −1.12, V2 0.81, Ru −0.29, Rh 0.32 μB. The magnetic atoms are taken to be those of V1 and V2.", "The spins lie in the plane at right angles to c. Along c they cost 0.0072 meV per magnetic atom more, so K = −0.054 MJ/m³, to within about 0.025 from the k-points and how they are summed.", "In meV per magnetic atom, the energy along a less that along c is made of −0.0020 from spin–orbit coupling in second variation with smearing, −0.0041 from removing the smearing and −0.0011 from the dipolar fields between the atoms (without a sample's shape). Half the change in each element's spin–orbit energy is V +0.0014, Ru −0.0148, Rh +0.0119. That splits what two elements cause together equally between them, and would add up to the first part if second order were exact. The shares leave out what removing the smearing adds, so they are at best a rough guide to which element causes the anisotropy.", "Orbital moments are means over a site's atoms, projected on orthogonalised (Löwdin) atomic orbitals, in second variation, and positive where parallel to the atom's spin.", "As a magnet it has no easy axis, and so no magnetic hardness.", "The elements' parts nearly cancel, so second variation may be far off a self-consistent result.", "The dipolar part is summed over the spin density of the run without spin–orbit coupling. It leaves out each atom's field on itself, taking an atom to be all the points that lie nearest to it.", "In its projected form, r²SCAN sees the spin density only along the direction that is being tested, so a tilt of the spins away from that direction has no exchange field. Symmetry lets the spins cant when they lie along some of these directions. The projected form leaves out the energy of that canting, which can exceed the whole anisotropy, and reverse its sign.", "The finest k-mesh has 2,744 points. The directions' energies are summed on it by tetrahedra, which have no smearing but converge more slowly with the k-mesh. The density, the spin and orbital moments and the elements' shares have a Gaussian smearing of 0.1 eV. The PAW data and the cutoff, of 495 eV, are the defaults of the DFT code."]}, "run_times": {"this_property": ["r²SCAN single point (8 atoms, 7×7×7 k-mesh, spin-polarised): 13 s on 4 vCPUs (Intel Xeon).", "NumPy and SciPy, dipolar sum over the spin density: 3 s on 4 vCPUs (Intel Xeon).", "r²SCAN single point with force-theorem magnetic anisotropy, continued from the converged state (8 atoms, 7×7×7 k-mesh, 14×14×14 k-mesh for the non-self-consistent bands, spin-polarised): 2.6 min on 4 vCPUs (Intel Xeon).", "Together these used 11 vCPU-minutes."]}}